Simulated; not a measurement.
{"formula": "KGaSnSe4", "space_group": "I222", "property": "the band gap in the modified Becke–Johnson potential, a semilocal stand-in for a hybrid", "method": {"name": "the mBJ potential, starting from the crystal as relaxed in r²SCAN+rVV10", "program": "VASP 6.6.1", "run_in": "mBJ", "in_general": "Tran and Blaha's potential (2009) is made for gaps. It is self-consistent on the ground state's structure and magnetic order, without spin–orbit coupling. In our tests against measured gaps, it erred by 0.2 eV without bias for 29 common s–p semiconductors, where r²SCAN was 0.55 too low. mBJ averaged 0.7 too low for wide-gap insulators, 0.4 for empty d shells and 1.3 for copper(I). Open d shells can be far off. VASP gives the potential and its levels, and our own scripts find the band edges.", "caveats": ["The authors of mBJ fitted its two parameters to the measured band gaps of 23 solids, and this crystal may have been among them.", "The real crystal is tetragonal, of the TlSe type, with Ga and Sn mixed on one site and half its K sites empty. This is an ordered model of it, in I222."]}, "values": {"band_gap_in_mBJ_in_eV": 2.42, "excess_of_the_least_direct_gap_over_the_band_gap_in_mBJ_in_eV": 0}, "structure": {"cell": {"a": 6.434, "b": 8.118, "c": 8.126}, "sites": [["K", "2a", 0, 0, 0], ["Ga", "2c", 0, 0, 0.5], ["Sn", "2d", 0, 0.5, 0], ["Se", "8k", 0.2368, 0.1676, 0.662]], "relaxed_in": "r²SCAN+rVV10", "starting_structure": "a guess, made by ordering the partly filled sites of an entry of the Crystallography Open Database"}, "notes_on_the_results": {"notes": ["Band gap in mBJ, by VASP, on the structure that r²SCAN+rVV10 gave: 2.42 eV, direct, at the zone-boundary point k = (0, 0, 1). Here k is in the reciprocal axes of the conventional cell.", "The potential's strength c, which follows from the cell's mean of |∇ρ|/ρ, is 1.28. Becke and Johnson's own potential has c = 1.", "Band gap in r²SCAN+rVV10 itself, by our DFT code in the ground state: 1.98 eV, direct, at the zone-boundary point k = (0, 0, 1)."]}, "run_times": {"this_calculation": ["VASP, mBJ ground state and band-edge search (7 atoms, 45 k-points): 84 s on 16 vCPUs (AMD EPYC)."]}}